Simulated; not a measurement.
{"property": "migration barrier, by several methods", "host": "BN", "host_structure": "zinc-blende", "defect": "interstitial H", "charge": 1, "unpaired_electrons": 0, "definition": "The highest point of the lowest path that was found on which the guest can travel without end in at least one direction, counted from the defect's lowest form (a form is a relaxed local minimum), at a fixed charge and spin. As for diffusion in equilibrium, the path needn't pass through that form, though a guest that starts there has to get out of it first. The guest may take a host atom's site while that atom stays beside it (within 3.3 Å for the lowest form, unless the path has a lower one, and about 4.7 Å on the way, or 0.3 Å more in the larger cell). It leaves out the energy to form the defect, and any trapping at others. That path is r²SCAN's, for travel in all three dimensions. A rough first look in r²SCAN tried the charges +1 and −1. This one was taken as the lowest of those over part of the gap. It needn't be the stable one at a given Fermi level.", "in_every_method": "The structures are r²SCAN's, in fixed supercells on the host's r²SCAN lattice, and the other methods' values are at those. A method shares the doubts of those that it builds on. There is no zero-point, thermal or spin–orbit term, and the two functionals have no added dispersion term. The values are for supercells with no spin polarisation, and a state with opposite moments on two parts of the defect can be lower. A charged cell has a uniform background, and no correction, which would nearly cancel in a barrier.", "check_against_measurements": "Only the two functionals were set against measurements of anything like this defect. The search can miss a lower form or path, which no later method would mend, and a measured barrier can include trapping or be along a harder direction.", "methods": [{"method": "r²SCAN", "program": "dft", "how": "Plane-wave PAW DFT, on the host's r²SCAN lattice, with the supercell fixed and all atoms free. Forms were relaxed from many starts and joined by climbing-image elastic bands, in r²SCAN at 420 eV, in 128 sites with one mean-value k-point. The search then went on from its low forms and hops in 432 sites with the Γ point. In all it took 54 relaxations and 47 bands in r²SCAN. r²SCAN's barrier is from single points on the deciding structures, at 520 eV with one mean-value k-point. Those runs were made earlier, and aren't among the times below.", "known_error": "It missed 10 loosely measured barriers of interstitials, most in nitrides, by 0.43 eV on average (at worst 1.15 too low).", "barrier_eV": 0.39}, {"method": "HSE06", "program": "dft", "how": "r²SCAN's value, plus the change from r²SCAN to HSE06 in self-consistent single points, in 128 sites at 520 eV with one mean-value k-point.", "known_error": "With its own structures it did about as well as r²SCAN on those.", "barrier_eV": 0.37}, {"method": "RPA+ on r²SCAN's orbitals", "program": "dft", "how": "r²SCAN's value, plus the change from r²SCAN to exact exchange with random-phase correlation and a local short-range correction, evaluated once on r²SCAN's orbitals. That is for the whole cell of 128 sites at 500 eV, without the cores' correlation, at the one k-point (½, ½, 0).", "known_error": "It wasn't checked on this sort of defect, and was no nearer than r²SCAN to other guests' measured barriers. Another k-point moved its change by up to 0.24 eV in a test with a small gap, and by 0.03 or less in four others.", "barrier_eV": 0.39, "each_run_with_its_scf": ["15.0 minutes on 32 vCPUs, with 21 GiB", "13.0 minutes on 32 vCPUs, with 21 GiB"]}, {"method": "RPA+ on HSE06's orbitals", "program": "dft", "how": "HSE06's value, plus the change from HSE06 to exact exchange with random-phase correlation and a local short-range correction, evaluated once on HSE06's orbitals. That is for the whole cell of 128 sites at 500 eV, without the cores' correlation, at the one k-point (½, ½, 0).", "known_error": "It wasn't checked on this sort of defect, and was no nearer than r²SCAN to other guests' measured barriers. Other k-points moved its change by up to 0.05 eV in five hops in Si and Ge.", "barrier_eV": 0.4, "each_run_with_its_scf": ["13.8 minutes on 32 vCPUs, with 27 GiB", "14.4 minutes on 32 vCPUs, with 27 GiB"]}, {"method": "CCSD(T) embedded in RPA+", "program": "dft", "how": "The value in RPA+ on HSE06's orbitals, plus the change when coupled cluster with singles, doubles and perturbative triples replaces it for 48 electrons on and around 1 H, 14 B and 6 N, in the same cell and at the same k-point. It keeps about 8 to 11 virtual natural orbitals for each occupied one, with an MP2 correction for more. The rest of the crystal stays in RPA+.", "known_error": "It wasn't checked on this sort of defect, and was no nearer than r²SCAN to other guests' measured barriers. A larger region or more virtual orbitals moved it by up to 0.03 eV in five simple closed-shell hops.", "barrier_eV": 0.39, "each_run_with_its_scf_and_rpa": ["33.7 minutes on 32 vCPUs, with 27 GiB", "34.1 minutes on 32 vCPUs, with 27 GiB"]}], "warnings_in_those_runs": {"correlation_precision": "With these settings, the correlated method runs partly below double precision."}, "structures": {"about": "r²SCAN's places in the smaller cell, in Å, of the atoms near the change, at the minimum and then at the saddle, where like atoms are paired by nearness. The saddle needn't lie beside the minimum, so the arrows needn't show a single hop, and an atom's periodic image may be nearer to the guest than the place that is shown. A star marks CCSD(T)'s region.", "unit_cell_ang": [[3.61, 0.0, 0.0], [0.0, 3.61, 0.0], [0.0, 0.0, 3.61]], "supercell_ang": [[0.0, 7.219, 7.219], [7.219, 0.0, 7.219], [7.219, 7.219, 0.0]], "atoms": ["H* 0.00 0.00 0.00 → -0.28 0.31 0.33", "B* 1.17 0.54 0.54 → 1.07 0.32 0.31", "N* -0.16 -0.70 -0.70 → -0.03 -0.57 -0.58", "N* 0.03 1.23 1.23 → -0.03 1.21 1.20", "N* 1.83 -0.57 1.23 → 1.83 -0.59 1.22", "N* 1.83 1.23 -0.57 → 1.83 1.22 -0.59", "B* -0.98 -1.56 0.30 → -0.93 -1.53 0.33", "B* -0.98 0.31 -1.56 → -0.93 0.33 -1.53", "B* -0.90 0.30 2.13 → -0.93 0.30 2.16", "B* -0.90 2.13 0.30 → -0.93 2.16 0.30", "N* -1.81 -0.59 1.21 → -1.82 -0.59 1.22", "N* -1.81 1.21 -0.59 → -1.82 1.23 -0.60", "B* 2.75 2.16 0.33 → 2.73 2.13 0.32", "B* 2.75 0.34 2.16 → 2.73 0.32 2.13", "B* 0.93 2.16 2.16 → 0.93 2.14 2.14", "B* 0.91 -1.51 -1.51 → 0.93 -1.50 -1.50", "B* -2.72 0.31 0.31 → -2.73 0.32 0.32", "B* 2.72 0.31 -1.49 → 2.73 0.31 -1.50", "B* 2.72 -1.49 0.31 → 2.73 -1.50 0.31", "B* 0.89 2.13 -1.49 → 0.90 2.13 -1.50", "B* 0.89 -1.49 2.13 → 0.90 -1.49 2.13", "N 3.62 1.23 1.23 → 3.62 1.22 1.22", "N 1.82 1.23 3.04 → 1.80 1.22 3.02", "N 1.82 3.04 1.23 → 1.80 3.02 1.22", "N -0.01 -2.39 1.21 → 0.00 -2.39 1.22", "N -0.01 1.21 -2.39 → 0.00 1.22 -2.39", "N 3.61 -0.58 -0.59 → 3.62 -0.59 -0.59", "N 0.00 -0.59 3.02 → 0.00 -0.59 3.02", "N 0.00 3.02 -0.59 → 0.00 3.02 -0.59", "N 1.80 -0.58 -2.38 → 1.80 -0.58 -2.39", "N 1.80 -2.38 -0.58 → 1.80 -2.39 -0.59", "N -1.84 -2.42 -0.60 → -1.81 -2.39 -0.59", "N -1.84 -0.59 -2.43 → -1.81 -0.58 -2.40", "N -1.80 1.21 3.01 → -1.81 1.22 3.02", "N -1.80 3.02 1.21 → -1.81 3.03 1.22"]}, "run_times": ["r²SCAN single point, in the DFT code, 2 runs (129 atoms): 6 to 8 s each on 16 vCPUs (AMD EPYC).", "HSE06 single point, in the DFT code, 2 runs (129 atoms): 25 to 26 s each on 16 vCPUs (AMD EPYC).", "RPA+ single point on r²SCAN's orbitals, in the DFT code, 2 runs (129 atoms): 780 to 904 s each on 32 vCPUs (AMD EPYC).", "RPA+ single point on HSE06's orbitals, in the DFT code, 2 runs (129 atoms): 829 to 866 s each on 32 vCPUs (AMD EPYC).", "CCSD(T) within RPA+ single point on HSE06's orbitals, in the DFT code, 2 runs (129 atoms): 2,023 to 2,047 s each on 32 vCPUs (AMD EPYC)."]}